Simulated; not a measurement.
{"formula": "YMg2CuAu4", "space_group": "R-3m", "property": "electric field gradients and quadrupole couplings", "method": {"name": "r²SCAN", "program": "dft", "known_error": "These runs use's own PAW data, which differ from the ground state's."}, "notes": ["The gradients are for atoms at rest. Vzz is the tensor's principal value of largest size. A coupling is the size of eQVzz/h, for the isotope's tabulated quadrupole moment Q (Stone, IAEA, INDC(NDS)-0833, 2021). A site's number counts its element's sites in the structure's order.", "Spin–orbit coupling is left out, which can move the gradients at and beside Au. In our tests it moved some heavy elements' by next to nothing, and Bi's in Bi₂Se₃ by over half."], "caution": "Some of these results are doubtful; see the notes after them.", "values": {"sites": {"Y": {"Vzz_1e21_V_per_m2": -1.44, "asymmetry": 0.0}, "Mg": {"Vzz_1e21_V_per_m2": 1.41, "asymmetry": 0.0, "isotope": "25Mg", "quadrupole_coupling_size_MHz": 6.77, "highest_NQR_line_MHz": 2.03}, "Cu": {"Vzz_1e21_V_per_m2": 0.4, "asymmetry": 0.0, "isotope": "63Cu", "quadrupole_coupling_size_MHz": 2.15, "highest_NQR_line_MHz": 1.07}, "Au1": {"Vzz_1e21_V_per_m2": 8.06, "asymmetry": 0.0, "Vzz_axis": "along c (towards a neighbouring Mg)", "isotope": "197Au", "quadrupole_coupling_size_MHz": 107, "highest_NQR_line_MHz": 53.3}, "Au2": {"Vzz_1e21_V_per_m2": -4.48, "asymmetry": 0.0, "Vzz_axis": "along c (towards a neighbouring Cu)", "isotope": "197Au", "quadrupole_coupling_size_MHz": 59.2, "highest_NQR_line_MHz": 29.6}}}, "structure": {"cell": {"a": 4.519, "c": 25.188}, "sites": [["Y", "3a", 0, 0, 0], ["Mg", "6c", 0, 0, 0.2381], ["Cu", "3b", 0, 0, 0.5], ["Au", "6c", 0, 0, 0.128], ["Au", "6c", 0, 0, 0.3954]], "relaxed_in": "r²SCAN", "starting_structure": "a calculated one from the Alexandria database"}, "ground_state": {"method": "r²SCAN", "program": "dft", "energy_above_hull_meV_per_atom": 96, "magnetic_order": "none"}, "notes_on_the_results": {"notes": ["By Löwdin's projections in the DFT code, Au1's d orbitals hold 9.79 electrons, and dxy + dx²−y² − (dxz + dyz)/2 − dz² is +0.01, with z along the axis of Vzz; Au2's d orbitals hold 9.72 electrons, and dxy + dx²−y² − (dxz + dyz)/2 − dz² is 0.00, with z along the axis of Vzz. These counts move charge from anions to cations, so they compare only between sites with like neighbours, and to about 0.03 electron. A positive imbalance makes Vzz more positive, but uneven p orbitals, which aren't counted, often outweigh it.", "The gradient at Au1 and Au2 is less sure than the known error says. Those of linear gold(I) were 11 to 38% too small, and those of square-planar gold(III) up to 1.9 mm/s off, most of all where the measured one is near zero.", "At Y, Mg and Cu, a coarser mesh of k-points may change the gradient by up to a quarter, or by 0.04 × 10²¹ V/m² where it is small."]}, "run_times": {"this_property": ["r²SCAN single point with electric field gradients (8 atoms, 2,916 k-points): 65 s on 4 vCPUs (Intel Xeon).", "r²SCAN single point with electric field gradients on a coarser k-mesh as a check (8 atoms, 1,372 k-points): 68 s on 4 vCPUs (Intel Xeon).", "r²SCAN single point (8 atoms, 722 k-points): 52 s on 4 vCPUs (Intel Xeon).", "Together these used 12 vCPU-minutes."]}}